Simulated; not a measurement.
{"formula": "C16H17ClO4", "space_group": "P-1", "property": "relaxed structure and formation energy", "method": {"name": "r²SCAN+rVV10", "program": "dft", "known_error": "On molecular and organic crystals with hydrogen in our tests, none with a Hubbard U, it put 14 formation energies 0.1 eV per atom below their measured enthalpies, and made volumes 5% too small, on average. Its competing phases and elements may have used any of our builds. Put on one zero, their energies agreed within 0.13 meV per atom in nine of ten, but about one magnetic run in fifty ended in another state."}, "notes": ["The hull is built from a list of measured and predicted phases of these elements, in the same method. Most of those were relaxed by a learned potential and then loosely by DFT, which in a few left the potential's cell as it was.", "The formation energy leaves out zero-point energy, which matters with so much hydrogen.", "The cohesive energy is relative to free atoms, and not to free molecules.", "An organic compound can lie far above the hull and still keep, since its bonds change only over high barriers.", "The groups are judged by their atoms' distances, and leave out bonds to metals.", "A label such as C1 counts that element's sites, in the structure's order.", "The formation energy is relative to graphite, H₂ molecules, O₂ molecules and Cl₂ molecules.", "Our list of phases has no other structure of this formula, so none was compared.", "In a crystal of molecules, the gap in r²SCAN+rVV10 was typically 35 to 45% narrower than by G₀W₀ in our tests."], "values": {"formation_energy_eV_per_atom": -0.209, "energy_above_hull_meV_per_atom": 243, "cohesive_energy_eV_per_atom": 4.83, "band_gap_eV": 3.66, "gap_is_direct": true, "least_direct_gap_eV": 3.66, "density_g_per_cm3": 1.42, "volume_Å3_per_atom": 9.48, "magnetic_order": "none", "covalent_groups_of_non_metals_per_formula_unit": {"C16H17ClO4": 1}, "dimensions_of_bonding": 0, "is_polar": false, "nearest_neighbours_Å": {"C–H": 1.08, "C–O": 1.36, "C–C": 1.38, "C–Cl": 1.74}, "neighbours": {"C1, C2, C5, C7, C8, C13 and C14": "1 H at 1.08 to 1.09 Å and 2 C at 1.38 to 1.40 Å (C–C–C 119 to 121°)", "C3, C9 and C12": "1 O at 1.36 to 1.37 Å and 2 C at 1.39 to 1.40 Å", "C4": "2 H at 1.09 and 1.10 Å (107° apart), 1 O at 1.43 Å and 1 C at 1.49 Å (O–C–C 109°)", "C6": "3 C (1 at 1.39, 1 at 1.40 and 1 at 1.49 Å)", "C10": "2 C at 1.38 and 1.40 Å (122° apart) and 1 Cl at 1.74 Å", "C11": "2 H at 1.09 Å (111° apart) and 2 O at 1.39 and 1.42 Å (O–C–O 112°)", "C15 and C16": "3 H at 1.09 to 1.10 Å and 1 O at 1.42 Å", "H1, H2, H3, H4, H5, H6, H7, H8, H9, H10, H11, H12, H13, H14, H15, H16 and H17": "1 C at 1.08 to 1.10 Å", "O1, O2, O3 and O4": "2 C at 1.36 to 1.43 Å (113 to 118° apart)", "Cl": "1 C at 1.74 Å"}, "lowest_mixture_of_other_formulas": [{"formula": "(H3O)Cl·3H2O", "space_group": "P2_1", "share_of_atoms": 0.368, "formation_energy_eV_per_atom": -1.045, "structure_is_by_analogy": true}, {"formula": "C", "share_of_atoms": 0.368}, {"formula": "CH4", "space_group": "I-43m", "share_of_atoms": 0.263, "formation_energy_eV_per_atom": -0.258, "structure_is_from": "the Materials Project"}], "energy_above_that_mixture_meV_per_atom": 243}, "structure": {"cell": {"a": 8.936, "b": 9.42, "c": 9.517, "alpha": 74.71, "beta": 72.57, "gamma": 74.08}, "sites": [["C", "2i", 0.0221, 0.1961, 0.3075], ["C", "2i", 0.092, 0.0501, 0.2834], ["C", "2i", 0.0936, 0.3167, 0.2244], ["C", "2i", 0.114, 0.5082, 0.6514], ["C", "2i", 0.1548, 0.2389, 0.791], ["C", "2i", 0.1651, 0.3425, 0.6556], ["C", "2i", 0.2096, 0.0852, 0.7942], ["C", "2i", 0.2313, 0.2891, 0.5217], ["C", "2i", 0.2349, 0.0232, 0.1748], ["C", "2i", 0.2392, 0.2856, 0.1183], ["C", "2i", 0.2545, 0.7568, 0.2291], ["C", "2i", 0.2768, 0.0339, 0.6592], ["C", "2i", 0.287, 0.1365, 0.5226], ["C", "2i", 0.3101, 0.1417, 0.093], ["C", "2i", 0.3398, 0.7806, 0.7866], ["C", "2i", 0.4432, 0.6952, 0.3739], ["H", "2i", 0.0339, 0.9595, 0.3519], ["H", "2i", 0.0876, 0.7865, 0.6055], ["H", "2i", 0.1024, 0.2785, 0.896], ["H", "2i", 0.1018, 0.5701, 0.5394], ["H", "2i", 0.1261, 0.7706, 0.2417], ["H", "2i", 0.2028, 0.5498, 0.6796], ["H", "2i", 0.2001, 0.0071, 0.901], ["H", "2i", 0.2193, 0.7724, 0.857], ["H", "2i", 0.2393, 0.3688, 0.4152], ["H", "2i", 0.3236, 0.6659, 0.169], ["H", "2i", 0.3381, 0.0945, 0.419], ["H", "2i", 0.4014, 0.6727, 0.7544], ["H", "2i", 0.4077, 0.8096, 0.8496], ["H", "2i", 0.4213, 0.1221, 0.008], ["H", "2i", 0.4486, 0.6599, 0.4909], ["H", "2i", 0.5115, 0.605, 0.3123], ["H", "2i", 0.4955, 0.7946, 0.324], ["O", "2i", 0.0358, 0.4618, 0.2406], ["O", "2i", 0.2781, 0.7279, 0.3726], ["O", "2i", 0.3107, 0.8862, 0.1359], ["O", "2i", 0.3331, 0.8865, 0.6501], ["Cl", "2i", 0.3322, 0.4328, 0.0139]], "relaxed_in": "r²SCAN+rVV10", "before_relaxation": {"source": "a measured one from the Crystallography Open Database", "space_group": "P-1", "cell": {"a": 9.181, "b": 9.497, "c": 9.848, "alpha": 75.56, "beta": 70.75, "gamma": 74.65}, "sites": [["C", "2i", 0.0246, 0.1991, 0.3108], ["C", "2i", 0.0933, 0.0549, 0.2857], ["C", "2i", 0.0968, 0.3176, 0.2303], ["C", "2i", 0.1161, 0.504, 0.658], ["C", "2i", 0.1534, 0.2418, 0.7974], ["C", "2i", 0.1638, 0.3393, 0.6651], ["C", "2i", 0.2048, 0.0894, 0.8033], ["C", "2i", 0.2268, 0.2808, 0.5367], ["C", "2i", 0.2349, 0.0279, 0.1795], ["C", "2i", 0.2409, 0.2866, 0.1259], ["C", "2i", 0.2534, 0.764, 0.2299], ["C", "2i", 0.2694, 0.0337, 0.6737], ["C", "2i", 0.2793, 0.1298, 0.5407], ["C", "2i", 0.3109, 0.1446, 0.0997], ["C", "2i", 0.3246, 0.7851, 0.799], ["C", "2i", 0.4321, 0.6994, 0.3701], ["H", "2i", 0.0427, 0.9738, 0.3422], ["H", "2i", 0.0703, 0.7873, 0.6159], ["H", "2i", 0.1088, 0.2811, 0.8851], ["H", "2i", 0.1192, 0.5542, 0.5541], ["H", "2i", 0.142, 0.7781, 0.2401], ["H", "2i", 0.1842, 0.5411, 0.6942], ["H", "2i", 0.195, 0.0278, 0.896], ["H", "2i", 0.214, 0.785, 0.861], ["H", "2i", 0.2365, 0.347, 0.4409], ["H", "2i", 0.315, 0.6842, 0.1772], ["H", "2i", 0.3221, 0.0871, 0.4562], ["H", "2i", 0.374, 0.69, 0.773], ["H", "2i", 0.385, 0.811, 0.847], ["H", "2i", 0.4105, 0.1259, 0.0271], ["H", "2i", 0.436, 0.675, 0.466], ["H", "2i", 0.484, 0.615, 0.327], ["H", "2i", 0.488, 0.781, 0.309], ["O", "2i", 0.0404, 0.462, 0.2477], ["O", "2i", 0.272, 0.7369, 0.3687], ["O", "2i", 0.3114, 0.8915, 0.1402], ["O", "2i", 0.3244, 0.8866, 0.6661], ["Cl", "2i", 0.3356, 0.4311, 0.0246]]}}, "measured": ["Measured at 200 K: a = 9.181 Å, b = 9.497 Å, c = 9.848 Å, α = 75.56°, β = 70.75° and γ = 74.65° (Banwell et al., Organic letters, 2007; COD 1505490). The relaxed volume is 6.3% smaller. In the measured cell, the relaxed fractional coordinates put every atom but H within 0.18 Å of its measured place, and every H within 0.35 Å. A measured place of H is often rough, above all where it was found with X-rays, which hardly see H and put it too near the atom that it is bonded to."], "notes_on_the_results": {"notes": ["DFT reaches this structure both by itself and after a learned potential has taken the relaxation's first steps. No distortion of lower symmetry was looked for, except any that an order of spins or orbitals brings, so the crystal may be unstable against one.", "Its volume ends 6% smaller than in the measured structure from which it began. The calculation leaves out thermal and zero-point expansion.", "The strongest bonds, judged by their lengths, form separate C₁₆H₁₇O₄Cl groups, and the shortest contact between those is H–H at 2.36 Å. Between atoms other than H it is C–O at 3.15 Å.", "No moments survive from a start with parallel spins.", "The band gap is direct, at a point near k = (0.3, −0.3, 0.03). The valence bands are as high at the zone-boundary point k = (0, 0.5, 0), to within 0.01 eV. The conduction bands are as low at the zone-boundary point k = (0.5, 0, 0), to within 0.01 eV. Here k is in the reciprocal axes of the conventional cell."]}, "run_times": {"relaxation_and_ground_state": ["The learned potential PET-MAD, first guess at the structure, which DFT may not use (76 atoms): 44 s on 4 vCPUs (Intel Xeon).", "r²SCAN+rVV10 single point, 2 runs (76 atoms, 12 k-points, spin-polarised): 12 to 14 s each on 16 vCPUs (AMD EPYC).", "r²SCAN+rVV10 relaxation, 4 runs (76 atoms): from 13 s (18 k-points, 2 steps) to 46 s (60 k-points, 2 steps) on 16 vCPUs, summing to 2.1 min.", "r²SCAN+rVV10 single point with band energies, 3 runs (76 atoms, 18 k-points): from 17 s (bands at 30 k-points) to 45 s (bands at 69 k-points) on 16 vCPUs (AMD EPYC), summing to 80 s.", "Together these used 66 vCPU-minutes."]}}